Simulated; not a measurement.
{"formula": "YMgGaSn", "space_group": "Pmmm", "property": "plasma frequency and Fermi velocity", "method": {"name": "r²SCAN", "program": "The DFT code and BoltzTraP2 26.3.1", "known_error": "In our tests on 28 metals, its plasma frequencies missed the measured ones by 13% in the median and were mostly too high, most of all in the magnets Fe and FeSn, at 1.7 and 2.6 times the measured."}, "notes": ["BoltzTraP2 interpolated the bands from 2520 irreducible k-points. The sums over the Fermi surface are at 300 K, without spin–orbit coupling. The plasma frequency is Drude's, unscreened. All electrons are taken to have one mean free path λ, which isn't calculated. Correlations that make electrons heavier are left out."], "values": {"plasma_frequency_eV": 5.89, "rms_fermi_velocity_1e5_m_per_s": 9.02, "resistivity_times_mean_free_path_1e-16_ohm_m2": 13.3, "lowest_plasma_frequency_eV": 5.74, "highest_plasma_frequency_eV": 6.14, "resistivity_times_mean_free_path_along_best_axis_1e-16_ohm_m2": 12.1, "resistivity_times_mean_free_path_along_worst_axis_1e-16_ohm_m2": 14.3}, "structure": {"cell": {"a": 4.289, "b": 4.511, "c": 4.635}, "sites": [["Y", "1a", 0, 0, 0], ["Mg", "1g", 0, 0.5, 0.5], ["Ga", "1f", 0.5, 0.5, 0], ["Sn", "1d", 0.5, 0, 0.5]], "relaxed_in": "r²SCAN", "starting_structure": "a calculated one from the Alexandria database"}, "ground_state": {"method": "r²SCAN", "program": "dft", "energy_above_hull_meV_per_atom": 94, "magnetic_order": "none"}, "notes_on_the_results": {"notes": ["The plasma frequency is 6.14 eV along a, 5.80 along b and 5.74 along c, with a root mean square of 5.89. On their own k-mesh, these sums have 0.37 states per eV and atom at the Fermi level.", "The resistivity times λ is 12.1 × 10⁻¹⁶ Ω m² along a, 13.8 along b and 14.3 along c, with a harmonic mean of 13.3."]}, "run_times": {"this_property": ["r²SCAN single point with band energies, 5 runs (4 atoms, 490 k-points): from 11 s (bands at 144 k-points) to 15 s (bands at 320 k-points) on 4 vCPUs (AMD EPYC), summing to 69 s.", "r²SCAN single point with band energies, 2 runs (4 atoms, 490 k-points): 8 s (bands at 904 k-points) and 12 s (bands at 2,520 k-points) on 16 vCPUs (AMD EPYC).", "BoltzTraP2, band interpolation and Boltzmann transport, 4 runs (4 atoms, 3 bands): from 12 s (144 irreducible k-points) to 33 s (2,520 irreducible k-points) on 4 vCPUs (Intel Xeon), summing to 71 s.", "Together these used 15 vCPU-minutes."]}}